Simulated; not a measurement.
{"formula": "Ta3S5", "space_group": "P1", "property": "surface energy and work function", "of": {"face": "(1 0 -1)", "terminations": ["half a plane of Ta, with 5 S at 1.68 Å beneath it as cut", "half a plane of Ta, with 5 S at 1.25 Å beneath it as cut"]}, "method": {"name": "r²SCAN on a slab", "program": "dft", "known_error": "In our r²SCAN tests, work functions were 0.2 eV too low on average and up to 0.7 (37 faces of 16 crystals), and five elements' mean surface energies within 21% of measurement; compounds' are untested."}, "notes": ["The surface stress is rough: in our test on one face of a metal, it went from 0.8 to 1.9 N/m with the mesh and the thickness.", "The cut leaves half of one plane on each side, and a face that ends in a whole plane can have very different values.", "The cut breaks 6.2 Ta–S (2.36 to 2.54 Å) and 3.1 Ta–Ta (3.23 to 3.34 Å) bonds per nm², for the two new faces together.", "The slab's two sides differ, so its energy and stress are their means, and any pair of numbers is in the order of the terminations.", "The slab is bare and stoichiometric. A learned potential (PET-OMat) chose its cut and starting positions, from which r²SCAN relaxed it, with its middle held. A reconstruction may have been missed, and no other thickness was tried.", "The values leave out spin–orbit coupling."], "caution": "The crystal's structure or ground state is in some doubt; see the notes after the results.", "structure": {"cell": {"a": 7.875, "b": 8.832, "c": 9.192, "alpha": 93.97, "beta": 95.14, "gamma": 113.4}, "sites": [["Ta", "1a", 0, 0, 0], ["Ta", "1a", 0.0306, 0.8968, 0.5038], ["Ta", "1a", 0.1412, 0.3086, 0.6042], ["Ta", "1a", 0.233, 0.7051, 0.703], ["Ta", "1a", 0.3391, 0.1039, 0.8016], ["Ta", "1a", 0.4346, 0.5026, 0.8957], ["Ta", "1a", 0.544, 0.908, 0.0031], ["Ta", "1a", 0.5924, 0.3949, 0.5974], ["Ta", "1a", 0.6381, 0.303, 0.1068], ["Ta", "1a", 0.7394, 0.7068, 0.2016], ["Ta", "1a", 0.8385, 0.1032, 0.3004], ["Ta", "1a", 0.9357, 0.5042, 0.4033], ["S", "1a", 0.0038, 0.0539, 0.7336], ["S", "1a", 0.0452, 0.9534, 0.249], ["S", "1a", 0.1065, 0.4529, 0.8319], ["S", "1a", 0.1321, 0.3565, 0.3424], ["S", "1a", 0.2078, 0.8539, 0.9343], ["S", "1a", 0.2295, 0.7528, 0.4433], ["S", "1a", 0.3038, 0.2536, 0.0315], ["S", "1a", 0.3251, 0.1427, 0.5354], ["S", "1a", 0.4119, 0.6562, 0.1267], ["S", "1a", 0.431, 0.5672, 0.6347], ["S", "1a", 0.5085, 0.0504, 0.2313], ["S", "1a", 0.5318, 0.9544, 0.7408], ["S", "1a", 0.6016, 0.4526, 0.3321], ["S", "1a", 0.6411, 0.354, 0.8483], ["S", "1a", 0.704, 0.8527, 0.4275], ["S", "1a", 0.7321, 0.7473, 0.9325], ["S", "1a", 0.8046, 0.2512, 0.5308], ["S", "1a", 0.8382, 0.1702, 0.0401], ["S", "1a", 0.8986, 0.6492, 0.6347], ["S", "1a", 0.933, 0.5556, 0.1444]], "relaxed_in": "r²SCAN", "starting_structure": "a guess, made by putting other elements into another crystal's structure, and relaxing or resizing it with learned potentials", "slab": {"atoms": 64, "thickness_A": 12.0, "surface_cell": {"a": 8.83, "b": 11.56, "gamma": 109.0}}}, "values": {"mean_surface_energy_J_per_m2": 0.72, "work_function_eV": [4.83, 4.58], "mean_tensile_surface_stress_averaged_over_directions_N_per_m": -0.6, "outer_atoms_move_out_from_slab_middle_A": [{"Ta": -0.88}, {"Ta": -0.61}]}, "ground_state": {"method": "r²SCAN", "program": "dft", "energy_above_hull_meV_per_atom": 0, "magnetic_order": "none"}, "notes_on_the_results": {"notes": ["Another cut of this face gives 0.62 J/m², as the mean of its two sides.", "The remaining notes are on the crystal's structure and ground state.", "The ground state's bands, in r²SCAN, touch or overlap only slightly, and that functional can close a real gap."]}, "run_times": {"this_property": ["The learned potential PET-OMat, first guess at the structure, which DFT may not use (32 atoms): 11 s on 4 vCPUs (AMD EPYC).", "The learned potential PET-OMat, screening and relaxations of candidate slabs, 4 runs: from 67 s (at most 112 atoms, 1 face) to 3.9 min (at most 112 atoms, 12 faces) on 16 vCPUs (AMD EPYC), summing to 9.7 min.", "r²SCAN relaxation in a fixed cell, 6 runs (64 atoms, cell with vacuum): from 2.7 min (25 k-points, 7 steps) to 5.2 min (20 k-points, 13 steps) on 16 vCPUs (AMD EPYC), summing to 24 min.", "r²SCAN single point, 9 runs: from 2.0 min to 3.0 min (both of those: 64 atoms, 35 k-points, cell with vacuum) on 16 vCPUs (AMD EPYC), summing to 22 min.", "Together these used 15 vCPU-hours.", "These runs were for 6 cuts of its faces together."]}}